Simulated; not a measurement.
{"formula": "CdGaON", "space_group": "Pca2_1", "property": "second-order optical susceptibility", "method": {"name": "r²SCAN perturbation theory to third order, for the electrons at low frequency with the ions held", "program": "The DFT code, with our own scripts for the figures over directions", "known_error": "In our tests on CdTe, ZnGeP₂, GaAs and ZnO, whose gaps in r²SCAN are under 1.5 eV, the largest entries were 1.2, 1.2, 1.35 and 3.2 times those measured with infrared light (ZnO's by Zu et al., arXiv:2304.14532), and a smaller entry was far rougher."}, "notes": ["The response has local fields but no excitons, and keeps r²SCAN's own gap, which is about 0.9 eV on its k-mesh, though a mesh can miss the band edges.", "d is half of χ⁽²⁾, in Voigt's notation with x, y and z along a, b and c. Symmetry, and Kleinman's at low frequency, gives the entries that aren't listed, and all change sign in the inverted crystal.", "A powder's d is Kurtz and Perry's root mean square over orientations, which ignores phase matching. The largest d is a size, without its sign.", "The remaining notes are on the crystal's structure and ground state.", "The gap of an oxide of Zn, Cd, In or tetravalent Sn in r²SCAN is often half the real one."], "values": {"powder_d_pm_per_V": 16.0, "largest_d_with_pump_and_harmonic_polarised_alike_pm_per_V": 31.1, "light_polarised_for_that_d": "along c", "d_pm_per_V": {"d33": -31.1, "d32": -8.97, "d31": -2.42}, "refractive_indices_for_light_polarised": {"along a": 2.402, "along b": 2.375, "along c": 2.388}, "miller_ratio_pm_per_V": 0.154}, "structure": {"cell": {"a": 5.803, "b": 6.92, "c": 5.347}, "sites": [["Cd", "4a", 0.0711, 0.1448, 0], ["Ga", "4a", 0.0909, 0.6051, 0.0097], ["O", "4a", 0.0479, 0.1516, 0.4268], ["N", "4a", 0.1042, 0.5937, 0.3694]], "relaxed_in": "r²SCAN", "starting_structure": "a calculated one from the Open Quantum Materials Database"}, "ground_state": {"method": "r²SCAN", "program": "dft", "energy_above_hull_meV_per_atom": 51, "magnetic_order": "none"}, "notes_on_the_results": {"notes": ["Miller's ratio is the powder's d over the cube of the mean linear susceptibility. The run bounds its own numerical error at 0.01 pm/V in an entry of d."]}, "run_times": {"this_property": ["r²SCAN DFPT Raman tensors and χ⁽²⁾ with their ground state (16 atoms, 80 k-points, 1,188-point k-mesh for the density and further k-points of its own for the field's response): 47 min on 16 vCPUs (Intel Xeon)."]}}